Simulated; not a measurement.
{"formula": "CsKCd2As2", "space_group": "P4mm", "property": "spin–orbit splittings at the band edges", "method": {"name": "r²SCAN with spin–orbit coupling", "program": "dft", "known_error": "In our tests on 11 semiconductors with no atom heavier than tellurium, r²SCAN's split-off energies were typically 5% under the measured ones (in Carrier and Wei, arXiv:cond-mat/0403409), while its gaps are usually too narrow, and its spin splittings have had only one test against measurement (Sakano et al., arXiv:1205.3005)."}, "notes": ["The bands, and so the gap, were made self-consistent with spin–orbit coupling, with no atom moved."], "caution": "The crystal's structure or ground state is in some doubt; see the notes after the results.", "values": {"r²SCAN_gap_without_the_coupling_eV": 0.66, "r²SCAN_gap_with_the_coupling_eV": 0.57, "valence_top_at": "Z", "conduction_bottom_at": "Γ", "valence_spin_splitting_meV": 0, "valence_spin_splitting_coefficient_α_eV_Å": "under 0.05", "conduction_spin_splitting_meV": 0, "conduction_spin_splitting_coefficient_α_eV_Å": 0.13}, "structure": {"cell": {"a": 4.583, "c": 8.431}, "sites": [["Cs", "1a", 0, 0, 0], ["K", "1b", 0.5, 0.5, 0.3104], ["Cd", "2c", 0.5, 0, 0.6345], ["As", "1a", 0, 0, 0.4402], ["As", "1b", 0.5, 0.5, 0.8219]], "relaxed_in": "r²SCAN+rVV10", "starting_structure": "a calculated one from the Open Quantum Materials Database"}, "ground_state": {"method": "r²SCAN+rVV10", "program": "dft", "energy_above_hull_meV_per_atom": 15, "magnetic_order": "none"}, "notes_on_the_results": {"notes": ["Without the coupling, neither edge is a threefold level that lies clear of the other bands, so no split-off energy is given.", "Spins at the valence edge: the band's two branches lie within 1 meV of each other. Near Z they have no splitting that is linear in k, or one with a coefficient under 0.05 eV Å. The fit gives about 0.007, which is too small to be resolved here.", "Spins at the conduction edge: the band's two branches lie within 1 meV of each other. Near Γ they part by 2αk, with a linear coefficient α of 0.13 eV Å across [0 0 1] and next to nothing along it. The spins circle round the point at right angles to k, in Rashba's pattern. Their component along any one axis makes up at most 50% of their squared length, with each direction of k weighted by its splitting squared. Rashba's pattern makes up 100% of the spins' squared length, with the same weights.", "The remaining notes are on the crystal's structure and ground state.", "At its size, the gap in r²SCAN+rVV10 is typically 20 to 40% too narrow, by our tests, and can be under half the real one."]}, "run_times": {"this_property": ["r²SCAN single point, 2 runs (6 atoms): 7 s (75 k-points) and 12 s (192 k-points) on 4 vCPUs (Intel Xeon).", "r²SCAN single point with band energies, 2 runs (6 atoms, 128 k-points): 12 s (bands at 6 k-points) and 28 s (bands at 92 k-points) on 4 vCPUs (Intel Xeon).", "r²SCAN+SOC single point with band energies (6 atoms, 100 k-points, with a search for the band edges over many further k-points): 28 s on 16 vCPUs (Intel Xeon).", "Together these used 11 vCPU-minutes."]}}